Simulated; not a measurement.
{"formula": "PtSn2", "space_group": "Fm-3m", "property": "core-level shift in X-ray photoemission", "of": {"line": "Sn 3d", "reference": "white tin, in space group 141"}, "method": {"name": "r²SCAN without spin–orbit coupling, with a core electron lifted to the Fermi level on one atom in a supercell of 24 atoms, and the valence electrons relaxed (ΔSCF). Our own script subtracts the reference crystal's result", "program": "VASP 6.6.1", "known_error": "In our tests on 43 lines of metals it missed the measured shifts by 0.3 eV on average, and Pd's and Pt's in intermetallics were about 0.6 too high."}, "notes": ["A positive shift is a higher binding energy than the reference's. The initial-state part is from the level's depth in the ground state, and the screening part is positive where the hole is screened less well than in the reference. Satellites, vibrations and surfaces are left out.", "The level's depth is from the crystal's own cell, and the screening part from two runs of the supercell with the same settings, with the hole and without. There the hole's atom is a species of its own, and the others may have softer PAW files.", "The reference was calculated at its measured structure."], "structure": {"cell": {"a": 6.48}, "sites": [["Pt", "4a", 0, 0, 0], ["Sn", "8c", 0.25, 0.25, 0.25]], "relaxed_in": "r²SCAN", "starting_structure": "a measured one from the Crystallography Open Database"}, "values": {"binding_energy_from_the_fermi_level_eV": 485.29, "binding_energy_shift_eV": 0.39, "initial_state_part_eV": 0.33, "screening_part_eV": 0.06, "counted_from": "the Fermi level", "reference_counted_from": "the Fermi level"}, "ground_state": {"method": "r²SCAN", "program": "our DFT code", "energy_above_hull_meV_per_atom": 0, "magnetic_order": "none"}, "run_times": {"this_property": ["VASP, r²SCAN ground state with its core levels, 2 runs: 51 s (3 atoms, 15×15×15 k-mesh) and 51 s (2 atoms, 4,320 k-points) on 16 vCPUs.", "VASP, r²SCAN ΔSCF core-level binding energy from a ground state and a core-hole run, 2 runs: 98 s (24 atoms, 4×4×4 k-mesh) and 2.8 min (32 atoms, 3×3×3 k-mesh) on 16 vCPUs.", "Together these used 98 vCPU-minutes.", "Its runs, timed or not, include those on its reference."]}}